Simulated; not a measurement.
{"formula": "Sr3Pt4Ga7", "space_group": "C2/m", "property": "orbital make-up of the electronic states", "method": {"name": "r²SCAN, with Löwdin's projections of the states", "program": "our DFT code", "known_error": "In our tests on 61 crystals, our DFT code and VASP agreed within 0.05 eV on a centre and 1 point on a share nine times in ten, but another choice of orbitals often changes a share by 10 to 60% of itself, and typically moves a centre by 0.1 eV, or by 0.3 for an early metal's d and 0.7 for a metal's p."}, "notes": ["Our DFT code projects the states on free atoms' orbitals, made orthogonal by Löwdin's method, and our own script averages over energy, so counts and shares are approximate.", "A shell's centre is the mean energy of the middle 80% of its filled states, over all its element's atoms, and its marks are the means around their 10% and 90% points. Its count includes its share of the bonds, so a formally empty shell has one too.", "Energies are from the Fermi level, and states are counted down to −12 eV, or −17 for Ga 4s and Ga 4p. A shell may have gaps between its marks, so its centre is a mean and needn't be a level. Weight in a distant band can pull a mark far out, and the centre too.", "Densities of states are of both spins, and are converged to about 5%, except beside narrow peaks and in dips. Those at the Fermi level are averaged over about 0.1 eV, so beside a steep edge they take in its tail.", "The rest of the states lies in shells that aren't named, such as most elements' outer s, or in no orbital, as between the atoms. Most metals' empty p shells aren't projected on, so their neighbours' counts and shares take in part of that weight.", "The empty d shell of Sr is projected on for the shares, and not for the counts.", "The d shell of Sr is wide enough to take in part of the neighbours' states, so its weight at the Fermi level can be too high.", "These states are calculated without spin–orbit coupling, which would split Pt 5d."], "values": {"filled_shells": {"Pt 5d": {"electrons_per_atom": 9.1, "centre_eV": -3.42, "lower_mark_eV": -4.8, "upper_mark_eV": -2.0}, "Ga 4s": {"electrons_per_atom": 1.3, "centre_eV": -6.29, "lower_mark_eV": -9.0, "upper_mark_eV": -1.6}, "Ga 4p": {"electrons_per_atom": 2.2, "centre_eV": -3.17, "lower_mark_eV": -7.2, "upper_mark_eV": -0.5}}, "states_at_the_fermi_level_per_eV_per_atom": 0.34, "mean_states_per_eV_per_atom_in_ranges_from_the_fermi_level": {"−1.5 to 0 eV": 0.41, "−0.3 to 0 eV": 0.39, "0 to 0.3 eV": 0.39, "0 to 1.5 eV": 0.38}, "shares_at_the_fermi_level_percent": {"Ga 4p": 50, "Sr 4d": 19, "Pt 5d": 17, "Ga 4s": 7, "the rest": 7}, "states_at_the_fermi_level_per_eV_per_atom_of_its_element": {"Sr 4d": 0.3, "Pt 5d": 0.2, "Ga 4s": 0.049, "Ga 4p": 0.34}}, "structure": {"cell": {"a": 16.149, "b": 4.377, "c": 9.442, "beta": 123.84}, "sites": [["Sr", "2a", 0, 0, 0], ["Sr", "4i", 0.3062, 0, 0.3], ["Pt", "4i", 0.1216, 0, 0.848], ["Pt", "4i", 0.3436, 0, 0.7097], ["Ga", "2c", 0, 0, 0.5], ["Ga", "4i", 0.1564, 0, 0.4289], ["Ga", "4i", 0.3228, 0, 0.9712], ["Ga", "4i", 0.4987, 0, 0.2896]], "relaxed_in": "r²SCAN", "starting_structure": "a calculated one from the Alexandria database"}, "ground_state": {"method": "r²SCAN", "program": "our DFT code", "energy_above_hull_meV_per_atom": 84, "magnetic_order": "none"}, "notes_on_the_results": {"notes": ["Within 1.5 eV of the Fermi level the density of states, per eV and atom and averaged over about 0.1 eV, is highest (0.49) at −0.80 eV. Within 1.5 eV of the Fermi level it is lowest (0.30) at −1.30 eV."]}, "run_times": {"this_property": ["Our DFT code, r²SCAN single point with density of states, 2 runs (14 atoms, 9×9×9 k-mesh, 17×17×17 k-mesh for the density of states): 3.3 to 6.3 min each on 16 vCPUs.", "Of these, the runs added for the analysis of the shells (methods run: r²SCAN) used 1.7 vCPU-hours.", "Of these, the runs added for the analysis of the Fermi level (methods run: r²SCAN) used 52 vCPU-minutes.", "A calculation may also rest on runs that weren't added for it."]}}